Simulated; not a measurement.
{"formula": "KB3H8", "space_group": "P2_1/m", "property": "dielectric response", "method": {"name": "r²SCAN perturbation theory, at 0 K", "program": "dft", "known_error": "In our tests against measurements, in r²SCAN, electronic permittivities of main-group and closed-shell compounds were typically 4% too high (65 crystals), and static ones under 20 were 4% off (85, mostly measured at room temperature)."}, "notes": ["Harmonic stretches of bonds to H lie several per cent above the real ones.", "The indices and the reflectance, at normal incidence, hold well below the gap and above the vibrations, and the polarisability is by Clausius and Mossotti's relation. A single permittivity is a mean over directions, and the single index and the reflectance follow from the mean electronic permittivity. The principal indices are listed lowest first, and the birefringence is their spread.", "Tensors have x along a and y in the plane of a and b, and a Born tensor is that of the atom at its site's listed position, with a row for each direction of the field. An element's sites are numbered in the structure's order.", "The listed frequencies are harmonic, at Γ and transverse, with each degenerate set given once. Stability away from Γ wasn't calculated.", "The remaining notes are on the crystal's structure and ground state.", "The gap in r²SCAN is typically 20 to 30% too narrow, by our tests."], "structure": {"cell": {"a": 5.204, "b": 8.036, "c": 5.648, "beta": 93.39}, "sites": [["K", "2e", 0.2301, 0.25, 0.3969], ["B", "2e", 0.6265, 0.25, 0.948], ["B", "4f", 0.2097, 0.6383, 0.2683], ["H", "2e", 0.3948, 0.25, 0.9264], ["H", "2e", 0.7154, 0.25, 0.1496], ["H", "4f", -0.0051, 0.5845, 0.2305], ["H", "4f", 0.329, 0.5741, 0.1034], ["H", "4f", 0.3224, 0.5874, 0.4464]], "relaxed_in": "r²SCAN", "starting_structure": "a measured one from the Crystallography Open Database"}, "values": {"static_permittivity": 5.29, "electronic_permittivity": 2.5, "ionic_permittivity": 2.79, "refractive_index": 1.58, "principal_refractive_indices": [1.537, 1.591, 1.614], "birefringence": 0.077, "reflectance_below_the_gap": 0.051, "electronic_polarisability_Å3_per_formula_unit": 9.38, "static_permittivity_tensor": [[5.42, 0, 1.1], [0, 5.03, 0], [1.1, 0, 5.43]], "electronic_permittivity_tensor": [[2.43, 0, -0.08], [0, 2.6, 0], [-0.08, 0, 2.46]], "born_charges_e": [{"site": "K", "mean": 1.21, "tensor": [[1.22, 0, -0.06], [0, 1.22, 0], [-0.02, 0, 1.2]]}, {"site": "B1", "mean": 0.66, "tensor": [[0.42, 0, -0.18], [0, 1.04, 0], [-0.21, 0, 0.52]]}, {"site": "B2", "mean": 0.05, "tensor": [[0.2, 0.12, 0.1], [0.12, -0.22, -0.2], [0.09, -0.19, 0.18]]}, {"site": "H1", "mean": -0.28, "tensor": [[-0.48, 0, 0.01], [0, -0.19, 0], [0.1, 0, -0.18]]}, {"site": "H2", "mean": -0.29, "tensor": [[-0.18, 0, -0.04], [0, -0.18, 0], [-0.13, 0, -0.5]]}, {"site": "H3", "mean": -0.26, "tensor": [[-0.41, -0.14, -0.03], [-0.19, -0.2, 0.05], [0.01, 0.08, -0.18]]}, {"site": "H4", "mean": -0.16, "tensor": [[-0.04, 0.07, 0.16], [-0.07, -0.31, 0.12], [0.16, -0.09, -0.13]]}, {"site": "H5", "mean": -0.28, "tensor": [[-0.24, -0.03, -0.09], [0.03, -0.22, 0.21], [-0.14, 0.16, -0.39]]}], "infrared_active_frequencies_cm-1": [83, 109, 138, 153, 159, 187, 247, 424, 590, 617, 727, 766, 820, 848, 852, 914, 982, 1025, 1039, 1124, 1200, 1202, 1231, 1275, 1414, 2223, 2243, 2464, 2466, 2502, 2520, 2524, 2546], "permittivity_that_each_adds": [1.31, 0.58, 0.53, 0.05, 0.05, 0.06, 0.02, 0.03, 0.0, 0.07, 0.0, 0.0, 0.0, 0.0, 0.0, 0.0, 0.0, 0.01, 0.0, 0.0, 0.01, 0.01, 0.0, 0.01, 0.0, 0.0, 0.0, 0.0, 0.01, 0.0, 0.0, 0.01, 0.0], "other_optical_frequencies_cm-1": [52, 71, 90, 100, 124, 150, 178, 187, 193, 265, 427, 588, 636, 727, 769, 817, 853, 854, 913, 984, 1034, 1038, 1128, 1201, 1211, 1233, 1280, 1413, 2224, 2245, 2474, 2481, 2501, 2528, 2532, 2545], "highest_polar_longitudinal_frequency_cm-1": 2561}, "ground_state": {"method": "r²SCAN", "program": "dft", "energy_above_hull_meV_per_atom": 55, "magnetic_order": "none"}, "notes_on_the_results": {"notes": ["Of the 2.79 that the ions add to the mean permittivity, 1.31 comes from the vibration at 83 cm⁻¹ (kinetic energy 51% K and 40% B), 0.58 from that at 109 cm⁻¹ (43% B, 37% K and 19% H) and 0.53 from that at 138 cm⁻¹ (45% K, 40% B and 15% H). The polar vibrations' mean frequency, weighted by what each adds and taken over inverse squares, is 101 cm⁻¹.", "The lowest optical vibration's kinetic energy is 82% K and 13% B, and the highest one's 89% H and 11% B.", "The structure's symmetry forbids piezoelectricity."]}, "run_times": {"this_property": ["r²SCAN DFPT Γ-point phonons, permittivity and Born charges with their ground state (24 atoms, 36 k-points, further k-points of its own for the field's response): 23 s on 16 vCPUs (AMD EPYC)."]}}